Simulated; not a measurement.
{"formula": "Y2TiO5", "space_group": "Pnma", "property": "point defect", "of": {"defect": "N on O's site", "site": ["O", "4c", 0.2653, 0.25, 0.3836]}, "method": {"name": "HSE06 supercell at one k-point, with the atoms held where r²SCAN left them after a search in PBEsol, and corrected for its size", "program": "VASP 6.6.1, with our DFT code for the band gap and the permittivities, and pydefect 0.10.1 for the correction", "known_error": "Only two deep acceptors' levels were checked, which were 0.06 and 0.13 eV deeper than measured."}, "notes": ["The remaining notes are on the crystal's structure and ground state.", "In a wide-gap oxide of Ti, V, Nb, Ta, Mo or W, the gap in r²SCAN is typically 0 to 15% below the measured edge of absorption, by our tests."], "caution": "Some of these results are doubtful; see the notes after them.", "values": {"host_band_gap_eV": 5.19, "stable_charges": [3, 2, 1, 0, -1], "further_charges_may_be_stable": true, "transition_levels": [{"charges": "+3/+2", "above_valence_band_eV": 1.33, "below_conduction_band_eV": 3.86}, {"charges": "+2/+1", "above_valence_band_eV": 1.7, "below_conduction_band_eV": 3.48}, {"charges": "+1/0", "above_valence_band_eV": 1.92, "below_conduction_band_eV": 3.27}, {"charges": "0/-1", "above_valence_band_eV": 2.04, "below_conduction_band_eV": 3.15}]}, "structure": {"cell": {"a": 10.34, "b": 3.687, "c": 11.242}, "sites": [["Y", "4c", 0.1158, 0.25, 0.2232], ["Y", "4c", 0.1363, 0.25, 0.5563], ["Ti", "4c", 0.1735, 0.25, 0.8809], ["O", "4c", 0.0063, 0.25, 0.846], ["O", "4c", 0.2248, 0.25, 0.0429], ["O", "4c", 0.256, 0.25, 0.7299], ["O", "4c", 0.2653, 0.25, 0.3836], ["O", "4c", 0.4944, 0.25, 0.1052]], "relaxed_in": "r²SCAN", "starting_structure": "a calculated one from the Materials Project"}, "ground_state": {"method": "r²SCAN", "program": "our DFT code", "energy_above_hull_meV_per_atom": 0, "magnetic_order": "none"}, "notes_on_the_results": {"notes": ["Charges from +3 to −1 were calculated, in a supercell of 96 atoms whose images lie 10.3 Å apart. There, at one mean-value k-point, away from Γ, VASP relaxed 15 defect structures with PBEsol, and then, with r²SCAN, the best at each charge that the defect held. A relaxation stops, often at its first step in the second functional, once it is predicted to gain under 4 meV more in the first or 8 meV in the second, and that gain is counted. One that runs out of steps may have up to 50 meV left. The size correction (after Kumagai and Oba) uses a static permittivity of 12.9 to 17.0 by axis. Of three sites it is on the one that is lowest at a charge of −1, by 0.56 and 0.81 eV in PBEsol. Its other charges were started only there, and on another site its levels may differ. Of the five sites that O has, only three were calculated.", "VASP then ran HSE06 on five of the defect's structures and on the perfect cell, with the atoms held. Those are the states that were stable in r²SCAN or might become so, and the hybrid hasn't tested any other charge. The valence-band top is the perfect cell's highest level, moved by r²SCAN's step from its k-point to the true top, and the gap of 5.2 eV is HSE06's by our DFT code.", "As the Fermi level rises through the gap, the defect's charge goes from +3 to +2, then +1, then 0, then −1. (+3/+2) lies 1.33 eV above the valence-band top and 3.86 eV below the conduction-band bottom. (+2/+1) lies 1.70 eV above the valence-band top and 3.48 eV below the conduction-band bottom. (+1/0) lies 1.92 eV above the valence-band top and 3.27 eV below the conduction-band bottom. (0/−1) lies 2.04 eV above the valence-band top and 3.15 eV below the conduction-band bottom.", "Counting from the valence-band top, the study from r²SCAN's energies, in the same gap, has (+3/+2) at 1.07 eV; (+2/0) at 1.64 eV; (0/−1) at 2.10 eV.", "At a charge of −1, it has 2 Ti at 1.88 Å and 2 Y at 2.35 Å, where O had 2 Ti at 1.95 Å and 2 Y at 2.37 Å. At a charge of 0, with one unpaired electron and 59% of the atoms' spin on one N, it has 2 Ti at 1.97 Å and 2 Y at 2.46 to 2.51 Å, where O had 2 Ti at 1.95 Å and 2 Y at 2.37 Å. At a charge of +1, it has 1 O at 1.52 Å, 2 Ti at 1.93 to 2.09 Å and 1 Y at 2.42 Å, where O had 2 Ti at 1.95 Å and 2 Y at 2.37 Å (of which 1 Y is now 2.77 Å away), and lies 0.4 Å off the site, and one O atom has moved 0.8 Å towards the defect's site. At a charge of +2, with one unpaired electron and 83% of the atoms' spin on one N and one O, it has 1 O at 1.37 Å and 1 Ti at 1.95 Å, where O had 2 Ti at 1.95 Å and 2 Y at 2.37 Å (of which 2 Y are now 2.69 to 3.00 Å away and 1 Ti is now 2.17 Å away), and lies 0.5 Å off the site, and one O atom has moved 0.9 Å towards the defect's site. At a charge of +3, it has 2 O at 1.46 Å and 1 Ti at 2.02 Å, where O had 2 Ti at 1.95 Å and 2 Y at 2.37 Å (of which 2 Y are now 2.62 to 2.81 Å away and 1 Ti is now 2.21 Å away), and lies 0.4 Å off the site, and one O atom has moved 1.2 Å towards the defect's site.", "No charge more positive than +3 was calculated, though it may reach one, so a level may be missing. Only the nearest neighbours are listed, so longer bonds may be left out.", "The charges +1 and 0 are stable by 0.11 eV at most, which is within this method's error, so they may not all be stable. In such a compound of Ti, HSE06's gap may be too wide as well as too narrow, and the levels' depths err with it."]}, "run_times": {"this_property": ["Our DFT code, r²SCAN single point (32 atoms, 24 k-points): 18 s on 4 vCPUs (AMD EPYC).", "Our DFT code, HSE06 single point with band energies (32 atoms, 12 k-points, bands at 3 k-points): 1.8 min on 16 vCPUs (AMD EPYC).", "Our DFT code, r²SCAN single point with band energies (32 atoms, 48 k-points, bands at 4 k-points): 40 s on 4 vCPUs (AMD EPYC).", "Our DFT code, r²SCAN DFPT Γ-point phonons, permittivity and Born charges with their ground state (32 atoms, 24 k-points, further k-points of its own for the field's response): 83 s on 16 vCPUs (AMD EPYC).", "pydefect, finite-size charge corrections, 20 runs: 2 to 3 s each on 4 vCPUs, summing to 50 s.", "Its runs, timed or not, include those on the perfect crystal, and the semilocal search for the defect's structures."]}}